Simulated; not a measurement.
{"formula": "SnGe2Se6", "space_group": "C2/c", "property": "spin–orbit splittings at the band edges", "method": {"name": "r²SCAN with spin–orbit coupling", "program": "dft", "known_error": "In our tests on 11 semiconductors with no atom heavier than tellurium, r²SCAN's split-off energies were typically 5% under the measured ones (in Carrier and Wei, arXiv:cond-mat/0403409), while its gaps are usually too narrow, and its spin splittings have had only one test against measurement (Sakano et al., arXiv:1205.3005)."}, "notes": ["The bands, and so the gap, were made self-consistent with spin–orbit coupling, with no atom moved.", "The crystal has an inversion, which with time reversal keeps every level twofold, so no band's spins are split.", "The remaining notes are on the crystal's structure and ground state.", "The gap in r²SCAN+rVV10 is typically 20 to 30% too narrow, by our tests."], "values": {"r²SCAN_gap_without_the_coupling_eV": 1.53, "r²SCAN_gap_with_the_coupling_eV": 1.45, "valence_top_at": "Γ", "conduction_bottom_at": "Γ", "valence_spin_splitting_meV": 0, "valence_spin_splitting_coefficient_α_eV_Å": 0, "conduction_spin_splitting_meV": 0, "conduction_spin_splitting_coefficient_α_eV_Å": 0}, "structure": {"cell": {"a": 13.414, "b": 13.425, "c": 6.184, "beta": 114.93}, "sites": [["Sn", "4e", 0, 0.1939, 0.25], ["Ge", "8f", 0.2062, 0.4188, 0.327], ["Se", "8f", 0.1072, 0.0795, 0.608], ["Se", "8f", 0.1263, 0.2763, 0.0908], ["Se", "8f", 0.1415, 0.4266, 0.6256]], "relaxed_in": "r²SCAN+rVV10", "starting_structure": "a calculated one from the Alexandria database"}, "ground_state": {"method": "r²SCAN+rVV10", "program": "dft", "energy_above_hull_meV_per_atom": 59, "magnetic_order": "none"}, "notes_on_the_results": {"notes": ["Without the coupling, neither edge is a threefold level that lies clear of the other bands, so no split-off energy is given."]}, "run_times": {"this_property": ["r²SCAN single point (18 atoms, 24 k-points): 16 s on 4 vCPUs (AMD EPYC).", "r²SCAN single point (18 atoms, 81 k-points): 13 s on 16 vCPUs (AMD EPYC).", "r²SCAN single point with band energies, 2 runs (18 atoms, 24 k-points): 11 s (bands at 16 k-points) and 21 s (bands at 70 k-points) on 16 vCPUs (AMD EPYC).", "r²SCAN+SOC single point with band energies (18 atoms, 24 k-points, with a search for the band edges over many further k-points): 31 s on 16 vCPUs (AMD EPYC).", "Together these used 21 vCPU-minutes."]}}